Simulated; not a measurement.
{"formula": "Y3Co2Ga9", "space_group": "Immm", "property": "orbital make-up of the electronic states", "method": {"name": "r²SCAN, with Löwdin's projections of the states", "program": "our DFT code", "known_error": "In our tests on 61 crystals, our DFT code and VASP agreed within 0.05 eV on a centre and 1 point on a share nine times in ten, but another choice of orbitals often changes a share by 10 to 60% of itself, and typically moves a centre by 0.1 eV, or by 0.3 for an early metal's d and 0.7 for a metal's p."}, "notes": ["Our DFT code projects the states on free atoms' orbitals, made orthogonal by Löwdin's method, and our own script averages over energy, so counts and shares are approximate.", "A shell's centre is the mean energy of the middle 80% of its filled states, over all its element's atoms, and its marks are the means around their 10% and 90% points. Its count includes its share of the bonds, so a formally empty shell has one too.", "Energies are from the Fermi level, and states are counted down to −12 eV, or −17 for Y 4d, Ga 4s and Ga 4p. A shell may have gaps between its marks, so its centre is a mean and needn't be a level. Weight in a distant band can pull a mark far out, and the centre too.", "Densities of states are of both spins, and are converged to about 5%, except beside narrow peaks and in dips. Those at the Fermi level are averaged over about 0.1 eV, so beside a steep edge they take in its tail.", "The rest of the states lies in shells that aren't named, such as most elements' outer s, or in no orbital, as between the atoms. Most metals' empty p shells aren't projected on, so their neighbours' counts and shares take in part of that weight.", "The d shell of Y is wide enough to take in part of the neighbours' states, so its weight in the filled states and at the Fermi level can be too high.", "The remaining notes are on the crystal's structure and ground state.", "r²SCAN puts the magnetic metals Cr, Fe and Co too low in energy beside many of their compounds, so one that has been made can seem unstable, most of all where that element is among its competing phases.", "r²SCAN can give a metal moments that are too large, or that the real one lacks, and can choose the wrong order."], "values": {"filled_shells": {"Y 4d": {"electrons_per_atom": 2.2, "centre_eV": -2.69, "lower_mark_eV": -7.5, "upper_mark_eV": -0.5}, "Co 3d": {"electrons_per_atom": 7.9, "centre_eV": -1.85, "lower_mark_eV": -3.3, "upper_mark_eV": -0.6}, "Ga 4s": {"electrons_per_atom": 1.0, "centre_eV": -7.23, "lower_mark_eV": -10.2, "upper_mark_eV": -3.0}, "Ga 4p": {"electrons_per_atom": 2.2, "centre_eV": -3.63, "lower_mark_eV": -8.3, "upper_mark_eV": -1.0}}, "states_at_the_fermi_level_per_eV_per_atom": 0.19, "mean_states_per_eV_per_atom_in_ranges_from_the_fermi_level": {"−1.5 to 0 eV": 0.59, "−0.3 to 0 eV": 0.28, "0 to 0.3 eV": 0.16, "0 to 1.5 eV": 0.38}, "shares_at_the_fermi_level_percent": {"Ga 4p": 31, "Co 3d": 31, "Y 4d": 28, "Ga 4s": 5, "the rest": 4}, "states_at_the_fermi_level_per_eV_per_atom_of_its_element": {"Y 4d": 0.25, "Co 3d": 0.42, "Ga 4s": 0.014, "Ga 4p": 0.094}}, "structure": {"cell": {"a": 4.164, "b": 9.42, "c": 12.238}, "sites": [["Y", "2a", 0, 0, 0], ["Y", "4i", 0, 0, 0.3042], ["Co", "4h", 0, 0.1797, 0.5], ["Ga", "2d", 0.5, 0, 0.5], ["Ga", "8l", 0, 0.2835, 0.131], ["Ga", "8l", 0, 0.3624, 0.3488]], "relaxed_in": "r²SCAN", "starting_structure": "a calculated one from the Alexandria database"}, "ground_state": {"method": "r²SCAN", "program": "our DFT code", "energy_above_hull_meV_per_atom": 30, "magnetic_order": "antiferromagnetic"}, "notes_on_the_results": {"notes": ["Within 1.5 eV of the Fermi level the density of states, per eV and atom and averaged over about 0.1 eV, is highest (0.81) at the lower end of that range. Within 1.5 eV of the Fermi level it is lowest (0.15) at +0.25 eV."]}, "run_times": {"this_property": ["Our DFT code, r²SCAN single point with density of states (28 atoms, 243 k-points, 1,280-point k-mesh for the density of states, spin-polarised): 12 min on 16 vCPUs (Intel Xeon)."]}}